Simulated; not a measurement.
{"title": "Co-reactant's ligand exchange, on hydroxylated wurtzite ZnO(0001), with 5.6 bridging OH per nm²: first Sn(iPr)(NMe₂)₃ binds at O–H and loses NMe₂ as HNMe₂; and in this step H₂O replaces the grafted group's NMe₂ with OH, releasing HNMe₂", "sort": "co-reactant's ligand exchange", "process": "Steps of this sort occur in a co-reactant's half-cycle of atomic layer deposition. These molecules and this surface are one of many combinations that were calculated for comparison, and need not be a working process.", "equation": "O–Sn(iPr)(NMe₂)₂* + H₂O → O–Sn(iPr)(NMe₂)(OH)* + HNMe₂", "notation": "A star marks what is bound to the surface. The atoms before a grafted atom count the surface's hydrogens that its ligands have taken, and it may be bonded to more. iPr is isopropyl and NMe₂ is dimethylamido.", "surface": "hydroxylated wurtzite ZnO(0001), with 5.6 bridging OH per nm², carrying the product of O–H* + Sn(iPr)(NMe₂)₃ → O–Sn(iPr)(NMe₂)₂* + HNMe₂. Its Sn atom is bonded to one O and one OH of the face's own", "molecules": ["Sn(iPr)(NMe₂)₃, tris(dimethylamido)(isopropyl)tin", "H₂O, water", "HNMe₂, dimethylamine"], "series": [{"series": "on several surfaces: first Sn(iPr)(NMe₂)₃ binds at X–H and loses NMe₂ as HNMe₂; and in this step H₂O replaces the grafted group's NMe₂ with OH, releasing HNMe₂", "what_changes": "the surface", "here": "hydroxylated wurtzite ZnO(0001), with 5.6 bridging OH per nm²"}, {"series": "on hydroxylated wurtzite ZnO(0001), with 5.6 bridging OH per nm²: first a precursor of Sn binds at O–H and loses NMe₂ as HNMe₂; and in this step H₂O replaces the grafted group's NMe₂ with OH, releasing HNMe₂", "what_changes": "the rest of the precursor", "here": "Sn(iPr)(NMe₂)₃"}], "method": {"slab": "The slab was cut from the bulk crystal, with 4 bilayers, of which the lowest 2 are held. It has one OH for every two top Zn, at places that were sought with the learned potential PET-MAD and ranked in r²SCAN+rVV10. Its back has H on half of the O, which fills its bands. The cell has r²SCAN+rVV10's own lattice constants. The slab is undoped, so the field of the crystal's spontaneous polarisation isn't screened by carriers. For this record DFT relaxed all but the 54 held atoms of the slab's 142 (SnZn₄₈C₇H₃₀N₂O₅₄), in a periodic cell of 11.17 by 11.17 Å at 120° (1.08 nm²) that is 30 Å high.", "dft": "Plane-wave PAW DFT in our DFT code, with a cutoff of 540 eV (around which the plane waves fade out), the Γ point alone, Gaussian smearing of 0.01 eV and a dipole correction. Each gas is one molecule in a box, at the same cutoff. Structures were converged on r²SCAN+rVV10's own forces, to 0.03 eV/Å unless a doubt says otherwise, by our optimiser, in which a learned potential only chooses the next point. Each energy is then a single point with a search for lower electronic states, magnetic ones included. The values in HSE06-D3(BJ), rev-vdW-DF2, RPBE and ωB97M-V are such single points on r²SCAN+rVV10's structures, and not those methods' own minima or saddles. RPBE has no dispersion term, so can put a state that dispersion binds, as it does a large adsorbed molecule, far too high.", "search": "Paths were searched with the potential PET-MAD (PET-MAD-S 1.6, learned from r²SCAN without spin), with D3(BJ) added. From 8 choices of reacting atoms it relaxed 304 poses with the bonds half made, tried to climb from 35 of them to saddles, and drove the bonds from 20 other starts, and found 13 paths, repeats included. The choices were of these sorts: at the grafted Sn, with the molecule's hydrogen going straight to the NMe₂; at the grafted Sn, with the molecule's proton passed on by an OH bonded to three Zn; at the grafted Sn, with the molecule's proton passed on by an OH bonded to two Zn; at the grafted Sn, with the molecule's proton passed on by an OH bonded to one Sn and one Zn. A second learned potential made 157 further searches for saddles and relaxed 200 poses of the adsorbed gas. 9 of the lowest paths were then tried in DFT. The record gives one that runs downhill from the gas if there is one, and otherwise the lowest, preferring those without side reactions. Each saddle has a negative curvature in DFT, and was followed down on both sides. A lower path, or another reaction altogether, may exist. Any barrier between the gas and the path's start wasn't searched for in DFT.", "zero_point_terms": "They are harmonic, from the vibrations of 17 atoms at and around the reacting bonds, with all the others held. Each is for r²SCAN+rVV10's own states, and needn't suit a method whose value is between others. None is given for a value whose free molecule isn't wholly among those atoms.", "warnings": "The optimiser's points go through the program's interface for dynamics, which can warn of a trajectory's energy whenever the search jumps to an unrelated structure. A real change of electronic state at a given structure shows against its single point, and is then listed as a doubt."}, "known_errors": ["This sort of step missed our check against measurements. Against 4 measured apparent activation energies, of silanes with silica's OH and of water with Al–CH₃, with zero-point terms added, r²SCAN+rVV10 was off by 0.27 eV on average (31% of their mean size), and too low in 2. On the same structures the error was 0.26 eV (30%) in HSE06-D3(BJ), 0.28 eV (33%) in rev-vdW-DF2, 0.48 eV (56%) in RPBE. Of 5 differences over 0.3 eV between those cases, r²SCAN+rVV10 had the right sign in 3, and was off by 0.45 eV (55%) on average. One reference was measured in supercritical CO₂, and one is our slope through two measured rates. No barrier of a metal precursor, or on a nitride, was checked. As a rough test of energies, one molecule's ligand exchanges in r²SCAN+rVV10 released this share of a whole cycle's measured heat, which includes the film's condensation: 72% for Al₂O₃.", "In 97 random steps of this kind, searched with one potential, a second search with twice the tries found a path more than 0.1 eV lower, or one with no barrier, in 16, where barriers averaged 0.9 eV. Three slower ones hadn't ended, and neither search can find a mechanism that wasn't among its routes.", "On our structures, mostly of non-metals, VASP's single points repeated 133 of r²SCAN+rVV10's barriers to 0.008 eV on average (1% of their mean size), and 159 reaction energies to 0.012 eV (1%). A finer k-mesh moved such values by under 0.01 eV on average (under 1%), and by 0.17 eV at most.", "Energies are electronic ones, extrapolated to no smearing, with no zero-point, thermal or entropy terms and no spin–orbit coupling. They hold for this slab and coverage, and the slab's size wasn't varied for this case."], "doubts": ["Some of these results are doubtful; see the notes after them."], "reacting_bonds": {"site_and_mechanism": "at the grafted Sn, with the molecule's proton passed on by an OH bonded to one Sn and one Zn", "bonds_to_form": ["Sn114–O143", "H144–O103", "H111–N135"], "bonds_to_break": ["O143–H144", "O103–H111"], "bonds_free_to_break_or_stay": ["Zn102–N135", "Sn114–N135"]}, "outcome": "Two saddles were found on the path.", "values": [{"quantity": "barrier", "definition": "The energy of saddle 1 less that of the adsorbed complex. It's the path's largest rise from a minimum to a later saddle. The path itself starts 0.98 eV above the latter, and no barrier between those two was calculated.", "eV": {"r²SCAN+rVV10": 1.13, "HSE06-D3(BJ)": 1.22, "rev-vdW-DF2": 1.01, "RPBE": 0.66, "ωB97M-V": 1.12}, "agreement": "The slab's 4 methods with dispersion span 0.21 eV, or 19% of r²SCAN+rVV10's value.", "zero_point_term_to_add_eV": {"r²SCAN+rVV10": -0.11}}, {"quantity": "saddle's energy from the gas", "definition": "The energy of saddle 1 less that of the reactants apart. It's negative where the saddle lies below the gas's level.", "eV": {"r²SCAN+rVV10": -0.06, "HSE06-D3(BJ)": 0.05, "rev-vdW-DF2": -0.04, "RPBE": 0.12, "ωB97M-V": 0.07}, "agreement": "The slab's 4 methods with dispersion disagree on the sign, and span 0.13 eV. RPBE, without dispersion, has the opposite sign to r²SCAN+rVV10.", "zero_point_term_to_add_eV": {"r²SCAN+rVV10": 0.02}}, {"quantity": "reverse barrier", "definition": "The energy of saddle 1 less that of the path's end. It's the largest such rise on the way back from the path's end.", "eV": {"r²SCAN+rVV10": 0.98, "HSE06-D3(BJ)": 0.95, "rev-vdW-DF2": 0.9, "RPBE": 0.93, "ωB97M-V": 1.08}, "agreement": "The slab's 4 methods with dispersion span 0.18 eV, or 18% of r²SCAN+rVV10's value.", "zero_point_term_to_add_eV": {"r²SCAN+rVV10": -0.12}}, {"quantity": "adsorption energy", "definition": "The energy of the adsorbed complex less that of the reactants apart. It's negative where the gas binds. The value includes a change of the surface's own, in which Zn100–O107 parted. Only places near the reacting sites were searched.", "eV": {"r²SCAN+rVV10": -1.19, "HSE06-D3(BJ)": -1.17, "rev-vdW-DF2": -1.05, "RPBE": -0.54, "ωB97M-V": -1.05}, "agreement": "The slab's 4 methods with dispersion agree on the sign, and span 0.14 eV, or 12% of r²SCAN+rVV10's value. RPBE, without dispersion, has the same sign as r²SCAN+rVV10.", "zero_point_term_to_add_eV": {"r²SCAN+rVV10": 0.13}}, {"quantity": "reaction energy", "definition": "The energy of the products apart less that of the reactants apart. It's negative where the step releases energy. The surface after was relaxed from this path's end, and may not be in its lowest form.", "eV": {"r²SCAN+rVV10": -0.04, "HSE06-D3(BJ)": -0.01, "rev-vdW-DF2": -0.14, "RPBE": -0.95, "ωB97M-V": 0.02}, "agreement": "The slab's 4 methods with dispersion lie on both sides of zero, and span 0.16 eV. RPBE, without dispersion, has the same sign as r²SCAN+rVV10."}, {"quantity": "reaction energy to the lowest product found", "definition": "The same equation's energy, to the lowest product of a separate search over sites and conformers, which a learned potential proposed and DFT relaxed. No path to that product was calculated. This case's series take this value. Its route or site, before it relaxed: at the grafted Sn, with the molecule's proton passed on by an OH bonded to one Sn and one Zn. In it Zn102 is bonded to O106, O90, O84 and O85; O103 is bonded to H144, Zn96 and Sn114; Sn114 is bonded to O106, O143, C116, O103 and N126; O143 is bonded to H145, Zn97 and Sn114; H144 is bonded to O103. The surface has also rebuilt (Zn91–O105, Zn94–O106 and Zn96–O108 parted), which the value includes.", "eV": {"r²SCAN+rVV10": -0.89, "HSE06-D3(BJ)": -0.94, "rev-vdW-DF2": -1.08, "RPBE": -1.99, "ωB97M-V": -0.83}, "agreement": "The slab's 4 methods with dispersion agree on the sign, and span 0.25 eV, or 28% of r²SCAN+rVV10's value. RPBE, without dispersion, has the same sign as r²SCAN+rVV10."}, {"quantity": "reaction energy before anything leaves", "definition": "The energy of the path's end less that of the reactants apart.", "eV": {"r²SCAN+rVV10": -1.04, "HSE06-D3(BJ)": -0.9, "rev-vdW-DF2": -0.94, "RPBE": -0.81, "ωB97M-V": -1.0}, "agreement": "The slab's 4 methods with dispersion agree on the sign, and span 0.14 eV, or 13% of r²SCAN+rVV10's value. RPBE, without dispersion, has the same sign as r²SCAN+rVV10.", "zero_point_term_to_add_eV": {"r²SCAN+rVV10": 0.14}}, {"quantity": "desorption energy of what leaves", "definition": "The energy of the products apart less that of the path's end. It includes the surface's relaxation afterwards, and no barrier to it was searched for.", "eV": {"r²SCAN+rVV10": 1.0, "HSE06-D3(BJ)": 0.88, "rev-vdW-DF2": 0.8, "RPBE": -0.14, "ωB97M-V": 1.03}, "agreement": "The slab's 4 methods with dispersion agree on the sign, and span 0.23 eV, or 23% of r²SCAN+rVV10's value. RPBE, without dispersion, has the opposite sign to r²SCAN+rVV10."}], "rate_constants": {"about": "log₁₀ of rates in s⁻¹ over one saddle at one site, by harmonic transition-state theory. Each takes its method's energies, and r²SCAN+rVV10's quantum vibrations of the atoms that the zero-point terms cover, with those under 50 cm⁻¹ raised to that. The spread is that of the methods with dispersion. It isn't the whole error, since tunnelling, other paths, anharmonic motion and the other atoms' entropy are left out. None is given where a barrier is too low for the theory, or from a molecule that the method binds by under 3kT. They haven't been checked against measurements, and aren't rates of growth or etching.", "tables": [{"of": "From the gas over saddle 1. It's for a free site and an ideal gas at 1 Torr, and holds while adsorbed molecules mostly desorb again. None is given where they would mostly fill the site.", "rates": [{"celsius": 200, "log10_per_second": {"r²SCAN+rVV10": null, "HSE06-D3(BJ)": null, "rev-vdW-DF2": 2.4, "RPBE": 0.7, "ωB97M-V": 1.2}}, {"celsius": 300, "log10_per_second": {"r²SCAN+rVV10": 2.5, "HSE06-D3(BJ)": 1.5, "rev-vdW-DF2": 2.4, "RPBE": 0.9, "ωB97M-V": 1.3}, "spread_in_decades": 1.2}, {"celsius": 400, "log10_per_second": {"r²SCAN+rVV10": 2.4, "HSE06-D3(BJ)": 1.6, "rev-vdW-DF2": 2.3, "RPBE": 1.1, "ωB97M-V": 1.4}, "spread_in_decades": 1.0}]}, {"of": "From the adsorbed complex over saddle 1. The molecule can desorb instead, so this doesn't rank gases by how readily they react.", "rates": [{"celsius": 100, "log10_per_second": {"r²SCAN+rVV10": -0.8, "HSE06-D3(BJ)": -2.0, "rev-vdW-DF2": 0.9, "RPBE": 5.6, "ωB97M-V": -0.6}, "spread_in_decades": 2.9}, {"celsius": 200, "log10_per_second": {"r²SCAN+rVV10": 2.3, "HSE06-D3(BJ)": 1.3, "rev-vdW-DF2": 3.6, "RPBE": 7.3, "ωB97M-V": 2.4}, "spread_in_decades": 2.3}, {"celsius": 300, "log10_per_second": {"r²SCAN+rVV10": 4.3, "HSE06-D3(BJ)": 3.4, "rev-vdW-DF2": 5.3, "RPBE": 8.4, "ωB97M-V": 4.3}, "spread_in_decades": 1.9}, {"celsius": 400, "log10_per_second": {"r²SCAN+rVV10": 5.7, "HSE06-D3(BJ)": 5.0, "rev-vdW-DF2": 6.6, "RPBE": 9.2, "ωB97M-V": 5.7}, "spread_in_decades": 1.6}]}, {"of": "Backwards from the path's end over saddle 1. The molecule can desorb instead, so this doesn't rank gases by how readily they react.", "rates": [{"celsius": 100, "log10_per_second": {"r²SCAN+rVV10": 0.8, "HSE06-D3(BJ)": 1.2, "rev-vdW-DF2": 1.9, "RPBE": null, "ωB97M-V": -0.4}, "spread_in_decades": 2.3}, {"celsius": 200, "log10_per_second": {"r²SCAN+rVV10": 3.3, "HSE06-D3(BJ)": 3.6, "rev-vdW-DF2": 4.2, "RPBE": null, "ωB97M-V": 2.3}, "spread_in_decades": 1.9}, {"celsius": 300, "log10_per_second": {"r²SCAN+rVV10": 4.9, "HSE06-D3(BJ)": 5.2, "rev-vdW-DF2": 5.7, "RPBE": null, "ωB97M-V": 4.1}, "spread_in_decades": 1.6}, {"celsius": 400, "log10_per_second": {"r²SCAN+rVV10": 6.1, "HSE06-D3(BJ)": 6.3, "rev-vdW-DF2": 6.7, "RPBE": null, "ωB97M-V": 5.4}, "spread_in_decades": 1.3}]}]}, "states": {"about": "All of these are r²SCAN+rVV10's, unless a key names another method. An atom's number is its place in the cell, and a bonded neighbour is any atom within about 1.3 times the sum of the covalent radii, which at a saddle can be a mere contact. Energies count from the surface before the step, with any arriving gas far away. An imaginary wavenumber is from DFT's curvature along a direction that the optimiser's model gave, so its size is a lower limit. Stiff vibrations are the harmonic ones above 1300 cm⁻¹, of the atoms around the reacting bonds alone. A slab's gap and edges are those of the whole thin slab at its k-points, surface states and underside included, so they aren't the material's own. Where a molecule has no bound empty level, its LUMO is a state of its box. The dipole is the whole cell's, and is positive where its positive end is on top.", "in_order": [{"state": "the surface before the step", "is": "a minimum", "lengths_Å": {"H111–N135": 3.78, "O103–H111": 0.98, "Zn102–N135": 2.19, "Sn114–N135": 2.17}, "stiff_vibrations_per_cm": [3544], "bonded_neighbours_Å": {"Zn102": "O90 1.99, O85 2.00, O84 2.07, O106 2.26, N135 2.19", "O103": "H111 0.98, Zn97 2.04, Sn114 2.10", "H111": "O103 0.98", "Sn114": "O106 1.98, O103 2.10, N135 2.17, N126 2.20, C116 2.19", "N135": "C136 1.46, C134 1.46, Sn114 2.17, Zn102 2.19"}, "bader_charges_e": {"Zn102": 1.29, "O103": -1.28, "H111": 0.61, "Sn114": 2.12, "N135": -1.19}, "gap_eV": {"r²SCAN+rVV10": 1.55, "HSE06-D3(BJ)": 2.62}, "band_edges_from_the_vacuum_eV": {"r²SCAN+rVV10": {"highest_filled": -4.5, "lowest_empty": -2.95}, "HSE06-D3(BJ)": {"highest_filled": -5.1, "lowest_empty": -2.48}}, "dipole_e_Å": 0.14}, {"state": "the arriving gas", "is": "a molecule of H₂O", "lengths_Å": {"O143–H144": 0.96}, "stiff_vibrations_per_cm": [1642, 3811, 3913], "bonded_neighbours_Å": {"O143": "H144 0.96, H145 0.96", "H144": "O143 0.96"}, "bader_charges_e": {"O143": -1.13, "H144": 0.57}, "homo_lumo_gap_eV": {"r²SCAN+rVV10": 7.22, "HSE06-D3(BJ)": 7.97}}, {"state": "the adsorbed complex", "is": "a minimum off the path, the lowest that was found with the gas whole, which may lie at another site", "energy_eV": -1.19, "lengths_Å": {"O143–H144": 0.99, "O143–Zn100": 2.04, "H145–O107": 1.56}, "stiff_vibrations_per_cm": [1710, 2792, 3192, 3376], "bonded_neighbours_Å": {"Zn100": "O82 1.93, O86 1.95, O88 1.95, O143 2.04", "O107": "H112 0.96, Zn95 1.98", "O143": "H144 0.99, H145 1.02, Zn100 2.04", "H144": "O143 0.99", "H145": "O143 1.02"}, "bader_charges_e": {"Zn100": 1.3, "O107": -1.24, "O143": -1.27, "H144": 0.62, "H145": 0.64, "sum over the atoms from the gas": -0.01}, "gap_eV": {"r²SCAN+rVV10": 1.49, "HSE06-D3(BJ)": 2.54}, "dipole_e_Å": 0.03, "other_bonds_since_the_reactants": "Zn100–O143 formed, and Zn100–O107 parted"}, {"state": "the path's start", "is": "a minimum", "energy_eV": -0.21, "lengths_Å": {"Sn114–O143": 2.73, "H144–O103": 1.8, "H111–N135": 2.09, "O143–H144": 0.98, "O103–H111": 0.97, "Zn102–N135": 3.34, "Sn114–N135": 2.15}, "other_bonds_since_the_reactants": "Zn93–O107 and Zn96–O104 formed"}, {"state": "saddle 1", "is": "a saddle", "energy_eV": -0.06, "lengths_Å": {"Sn114–O143": 2.28, "H144–O103": 1.32, "H111–N135": 2.09, "O143–H144": 1.13, "O103–H111": 0.97, "Zn102–N135": 3.25, "Sn114–N135": 2.14}, "angles_deg": {"H144–O143–Sn114": 84, "N135–Sn114–O143": 87, "O143–H144–O103": 159, "H111–O103–H144": 102, "O103–H111–N135": 132, "Zn102–N135–H111": 67, "Sn114–N135–H111": 80}, "imaginary_wavenumber_per_cm": 202, "stiff_vibrations_per_cm": [1582, 1659, 3606, 3831], "bonded_neighbours_Å": {"Zn102": "O84 1.96, O90 1.97, O85 1.99, O106 2.01", "O103": "H111 0.97, Zn97 2.00", "H111": "O103 0.97", "Sn114": "O106 1.98, O143 2.28, N135 2.14, N126 2.20, C116 2.19", "N135": "C136 1.45, C134 1.46, Sn114 2.14", "O143": "H145 0.96, H144 1.13, Sn114 2.28", "H144": "O143 1.13"}, "bader_charges_e": {"Zn102": 1.29, "O103": -1.27, "H111": 0.57, "Sn114": 2.12, "N135": -1.2, "O143": -1.22, "H144": 0.64}, "gap_eV": {"r²SCAN+rVV10": 1.64, "HSE06-D3(BJ)": 2.76}, "dipole_e_Å": 0.2, "other_bonds_since_the_reactants": "Zn93–O107 and Zn96–O104 formed, and O103–Sn114 parted"}, {"state": "intermediate 1", "is": "a minimum", "energy_eV": -0.28, "lengths_Å": {"Sn114–O143": 2.09, "H144–O103": 1.0, "H111–N135": 1.94, "O143–H144": 1.67, "O103–H111": 0.99, "Zn102–N135": 3.19, "Sn114–N135": 2.17}, "other_bonds_since_the_reactants": "Zn96–O104 formed, and O103–Sn114 parted"}, {"state": "saddle 2", "is": "a saddle", "energy_eV": -0.19, "lengths_Å": {"Sn114–O143": 2.07, "H144–O103": 0.98, "H111–N135": 1.39, "O143–H144": 1.95, "O103–H111": 1.16, "Zn102–N135": 3.31, "Sn114–N135": 2.23}, "angles_deg": {"H144–O143–Sn114": 87, "N135–Sn114–O143": 86, "O143–H144–O103": 140, "H111–O103–H144": 102, "O103–H111–N135": 159, "Zn102–N135–H111": 59, "Sn114–N135–H111": 85}, "imaginary_wavenumber_per_cm": 619, "stiff_vibrations_per_cm": [1380, 1748, 3557, 3845], "bonded_neighbours_Å": {"Zn102": "O90 1.95, O84 1.97, O85 1.97, O106 2.03", "O103": "H144 0.98, H111 1.16, Zn97 2.02", "H111": "O103 1.16", "Sn114": "O106 2.00, O143 2.07, C116 2.18, N126 2.21, N135 2.23", "N135": "C136 1.46, C134 1.46, Sn114 2.23", "O143": "H145 0.96, Sn114 2.07", "H144": "O103 0.98"}, "bader_charges_e": {"Zn102": 1.29, "O103": -1.27, "H111": 0.57, "Sn114": 2.14, "N135": -1.19, "O143": -1.23, "H144": 0.6}, "gap_eV": {"r²SCAN+rVV10": 1.65, "HSE06-D3(BJ)": 2.96}, "dipole_e_Å": 0.17, "other_bonds_since_the_reactants": "Zn96–O104 formed, and O103–Sn114 parted"}, {"state": "the path's end", "is": "a minimum", "energy_eV": -1.04, "lengths_Å": {"Sn114–O143": 2.07, "H144–O103": 0.97, "H111–N135": 1.02, "O143–H144": 2.03, "O103–H111": 2.39, "Zn102–N135": 3.42, "Sn114–N135": 2.43}, "stiff_vibrations_per_cm": [1461, 3421, 3740, 3858], "bonded_neighbours_Å": {"Zn102": "O90 1.96, O106 1.97, O84 1.97, O85 1.98", "O103": "H144 0.97, Zn97 1.99, Sn114 2.20", "H111": "N135 1.02", "Sn114": "O106 2.01, O143 2.07, O103 2.20, N126 2.21, N135 2.43, C116 2.22", "N135": "H111 1.02, C136 1.46, C134 1.47, Sn114 2.43", "O143": "H145 0.96, Sn114 2.07", "H144": "O103 0.97"}, "bader_charges_e": {"Zn102": 1.28, "O103": -1.26, "H111": 0.39, "Sn114": 2.24, "N135": -1.08, "O143": -1.24, "H144": 0.58}, "gap_eV": {"r²SCAN+rVV10": 1.64, "HSE06-D3(BJ)": 2.88}, "dipole_e_Å": 0.09, "other_bonds_since_the_reactants": "Zn96–O104 formed"}, {"state": "the surface after the step", "is": "a minimum", "lengths_Å": {"Sn114–O143": 2.08, "H144–O103": 0.97, "O143–H144": 2.31}, "stiff_vibrations_per_cm": [3744, 3844], "bonded_neighbours_Å": {"Zn102": "O84 1.96, O90 1.96, O106 1.97, O85 2.00", "O103": "H144 0.97, Zn97 2.03, Sn114 2.08", "Sn114": "O106 2.02, O143 2.08, O103 2.08, N126 2.16, C116 2.20", "O143": "H145 0.96, Sn114 2.08", "H144": "O103 0.97"}, "bader_charges_e": {"Zn102": 1.28, "O103": -1.26, "Sn114": 2.17, "O143": -1.24, "H144": 0.58}, "gap_eV": {"r²SCAN+rVV10": 1.63, "HSE06-D3(BJ)": 2.86}, "band_edges_from_the_vacuum_eV": {"r²SCAN+rVV10": {"highest_filled": -4.81, "lowest_empty": -3.18}, "HSE06-D3(BJ)": {"highest_filled": -5.56, "lowest_empty": -2.7}}, "dipole_e_Å": 0.01, "other_bonds_since_the_reactants": "Zn96–O104 formed"}, {"state": "the leaving gas", "is": "a molecule of C₂H₇N", "lengths_Å": {"H111–N135": 1.01}, "stiff_vibrations_per_cm": [1477, 3517], "bonded_neighbours_Å": {"H111": "N135 1.01", "N135": "H111 1.01, C134 1.45, C136 1.45"}, "bader_charges_e": {"H111": 0.34, "N135": -1.03}, "homo_lumo_gap_eV": {"r²SCAN+rVV10": 5.15, "HSE06-D3(BJ)": 5.61}}]}, "structures": {"about": "Positions in Å of the reacting groups and the atoms that hold them, with the vacuum along +z. The slab is periodic in its plane, so two bonded atoms may be printed a cell apart. The minima and saddles are r²SCAN+rVV10's.", "the path's start": "O84 -3.78 6.45 14.94; O85 -0.96 8.03 14.70; O90 -1.04 4.80 14.55; Zn97 -1.96 9.56 15.35; Zn102 -1.88 6.38 15.37; O103 -1.84 9.09 17.35; O106 -0.55 6.11 16.82; H111 -2.71 8.66 17.42; Sn114 -0.82 7.36 18.33; C116 0.02 6.44 20.15; N126 0.99 8.42 17.59; C134 -3.16 5.45 18.53; N135 -2.91 6.88 18.50; C136 -3.82 7.57 19.39; H137 -4.18 5.22 18.17; H138 -3.09 5.01 19.55; H139 -2.45 4.93 17.89; H140 -3.70 8.65 19.32; H141 -4.87 7.35 19.12; H142 -3.71 7.29 20.46; O143 -1.21 9.57 19.87; H144 -1.60 9.78 18.99; H145 -1.96 9.45 20.46", "saddle 1": "O84 -3.76 6.46 14.95; O85 -0.97 8.06 14.74; O90 -1.04 4.80 14.57; Zn97 -1.99 9.61 15.35; Zn102 -1.85 6.40 15.39; O103 -2.00 9.29 17.33; O106 -0.44 6.12 16.81; H111 -2.67 8.59 17.41; Sn114 -0.61 7.17 18.47; C116 0.24 6.11 20.18; N126 1.06 8.35 17.64; C134 -2.99 5.38 18.43; N135 -2.72 6.80 18.50; C136 -3.64 7.42 19.43; H137 -4.01 5.20 18.03; H138 -2.95 4.87 19.41; H139 -2.28 4.89 17.76; H140 -3.58 8.51 19.39; H141 -4.67 7.16 19.17; H142 -3.50 7.11 20.49; O143 -1.08 9.13 19.54; H144 -1.57 9.41 18.57; H145 -1.77 9.02 20.20", "saddle 2": "O84 -3.73 6.48 14.96; O85 -0.93 8.07 14.73; O90 -1.04 4.81 14.58; Zn97 -2.04 9.55 15.34; Zn102 -1.81 6.42 15.38; O103 -2.35 8.97 17.25; O106 -0.40 6.21 16.82; H111 -2.60 7.92 17.68; Sn114 -0.39 7.15 18.58; C116 0.45 5.89 20.15; N126 1.25 8.30 17.65; C134 -2.96 5.47 18.28; N135 -2.59 6.85 18.57; C136 -3.45 7.36 19.64; H137 -3.99 5.40 17.90; H138 -2.91 4.85 19.19; H139 -2.27 5.04 17.54; H140 -3.29 8.42 19.78; H141 -4.51 7.22 19.36; H142 -3.29 6.84 20.59; O143 -0.80 8.94 19.54; H144 -1.91 9.39 18.01; H145 -1.34 8.79 20.31", "the path's end": "O84 -3.76 6.49 14.96; O85 -0.91 8.03 14.67; O90 -1.05 4.80 14.56; Zn97 -1.98 9.51 15.36; Zn102 -1.84 6.41 15.35; O103 -1.87 8.82 17.22; O106 -0.60 6.16 16.85; H111 -3.25 6.92 17.64; Sn114 -0.71 7.39 18.43; C116 0.12 6.13 20.06; N126 1.11 8.36 17.62; C134 -3.13 5.11 18.54; N135 -2.99 6.56 18.56; C136 -3.86 7.21 19.55; H137 -4.16 4.80 18.28; H138 -2.88 4.70 19.52; H139 -2.44 4.70 17.80; H140 -3.71 8.28 19.51; H141 -4.91 6.96 19.38; H142 -3.58 6.87 20.55; O143 -1.23 8.95 19.69; H144 -2.10 9.45 17.92; H145 -1.05 8.77 20.61"}, "notes_on_the_results": {"doubts": ["The path's start lies 0.98 eV above the adsorbed complex. No path up to it was converged, so a higher saddle may lie there. Or a much easier way may start from that complex.", "Another proposed path, which might be lower, came to nothing in DFT. A fragment took another site first.", "In the adsorbed complex, from which the barrier counts, the gas is bonded to Zn100 and not to the reacting site. It binds there by 1.19 eV in r²SCAN+rVV10, so much of that value may be its release, and not the reaction's own barrier."]}, "run_times": ["search for the lowest product with the learned potential PET-MAD and D3(BJ), 2 runs (145 to 152 atoms): 673 to 826 s each on 16 vCPUs (AMD EPYC, Intel Xeon).", "first guesses at the step's saddles with the learned potential PET-MAD and D3(BJ), 2 runs (145 to 152 atoms): 816 to 977 s each on 16 vCPUs (AMD EPYC).", "relaxations with a learned potential, and not DFT, 3 runs (135 to 145 atoms): 26 to 50 s each on one shared H100.", "checks of the proposed structures with the learned potential PET-MAD and D3(BJ), 3 runs (145 to 152 atoms): 71 to 1,032 s each on 8 vCPUs (AMD EPYC).", "r²SCAN+rVV10 relaxation in our DFT code, with the learned potential PET-MAD choosing the steps, 15 runs (114 to 145 atoms): 45 to 231 s each on 16 vCPUs (AMD EPYC, Intel Xeon).", "r²SCAN+rVV10 single point in our DFT code, with a search for lower electronic states, 20 runs (114 to 145 atoms): 70 to 278 s each on 16 vCPUs (AMD EPYC, Intel Xeon).", "r²SCAN+rVV10 relaxation of a molecule in our DFT code, with the learned potential PET-MAD choosing the steps (38 atoms): 47 s on 16 vCPUs (AMD EPYC).", "r²SCAN+rVV10 single point of a molecule in our DFT code, with a search for lower electronic states (38 atoms): 33 s on 16 vCPUs (AMD EPYC).", "search for the step's paths with the learned potential PET-MAD and D3(BJ) (145 atoms): 11,051 s on 16 vCPUs (AMD EPYC).", "searches for saddles and their ends with a learned potential, and not DFT, 3 runs (145 atoms): 19 to 593 s each on one shared H100.", "turning groups about their bonds, with no energies: 4 s on 4 vCPUs (AMD EPYC).", "r²SCAN+rVV10 relaxation of a molecule in our DFT code, with the learned potential PET-MAD choosing the steps, 3 runs (3 to 10 atoms): 12 to 56 s each on 8 vCPUs (AMD EPYC, Intel Xeon).", "r²SCAN+rVV10 single point of a molecule in our DFT code, with a search for lower electronic states, 3 runs (3 to 10 atoms): 15 to 100 s each on 8 vCPUs (AMD EPYC, Intel Xeon).", "r²SCAN+rVV10 search for saddles and their ends in our DFT code, with the learned potential PET-MAD choosing the steps (145 atoms): 7,054 s on 16 vCPUs (AMD EPYC).", "rev-vdW-DF2 single point in our DFT code, with a search for lower electronic states, 2 runs (135 to 142 atoms): 52 to 71 s each on 16 vCPUs (AMD EPYC).", "RPBE single point in our DFT code, with a search for lower electronic states, 2 runs (135 to 142 atoms): 30 to 43 s each on 16 vCPUs (AMD EPYC).", "HSE06-D3(BJ) single point in our DFT code, with a search for lower electronic states, 2 runs (135 to 142 atoms): 17 to 18 s each on one H100.", "ωB97M-V single point in our DFT code, with a search for lower electronic states, 2 runs (135 to 142 atoms): 28 to 30 s each on one H100.", "rev-vdW-DF2 single point of a molecule in our DFT code, with a search for lower electronic states, 2 runs (3 to 10 atoms): 11 to 15 s each on 8 vCPUs (AMD EPYC).", "RPBE single point of a molecule in our DFT code, with a search for lower electronic states, 2 runs (3 to 10 atoms): 6 to 8 s each on 8 vCPUs (AMD EPYC).", "HSE06-D3(BJ) single point of a molecule in our DFT code, with a search for lower electronic states, 2 runs (3 to 10 atoms): 12 to 19 s each on 8 vCPUs (AMD EPYC).", "ωB97M-V single point of a molecule in our DFT code, with a search for lower electronic states, 2 runs (3 to 10 atoms): 34 to 45 s each on 8 vCPUs (AMD EPYC).", "rev-vdW-DF2 single points on 5 structures in our DFT code, with a search for lower electronic states (145 atoms): 259 s on 16 vCPUs (AMD EPYC).", "RPBE single points on 5 structures in our DFT code, with a search for lower electronic states (145 atoms): 235 s on 16 vCPUs (Intel Xeon).", "HSE06-D3(BJ) single points on 5 structures in our DFT code, with a search for lower electronic states (145 atoms): 82 s on one H100.", "ωB97M-V single points on 5 structures in our DFT code, with a search for lower electronic states (145 atoms): 137 s on one H100.", "r²SCAN+rVV10 force constants by finite differences in our DFT code, 6 runs (135 to 145 atoms): 731 to 1,313 s each on 16 vCPUs (AMD EPYC, Intel Xeon).", "r²SCAN+rVV10 force constants by finite differences in our DFT code, 2 runs (3 to 10 atoms): 35 to 69 s each on 8 vCPUs (AMD EPYC)."]}